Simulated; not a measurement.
{"formula": "GaAlP2", "space_group": "I-42d", "property": "doping limits", "method": {"name": "r²SCAN supercells of the charged native defects, at one k-point, corrected for their size, and set against HSE06's band edges", "program": "VASP 6.6.1, with our DFT code for the band edges and the permittivity, and pydefect 0.10.1 for the correction", "known_error": "Where two crystals' limits differed by 0.75 eV or more, the one with the lower value had reached the higher measured carrier density in 26 of 26 p-type pairs, mostly against three oxides, and 36 of 47 n-type ones, and in wide gaps the limits can be too hopeful by 0.7 eV or more."}, "notes": ["The limits are from vacancies of Ga, Al and P; interstitial Ga, Al and P; the antisites P on Ga, P on Al, Ga on P, Ga on Al and Al on P. Net charges are in brackets, with any spin. With its electrons paired, each is taken at its usual charges, or, if it has none, at growing charges of both signs, up to one that is too great for it, and beyond 4 only as far as its ions' full charges lead. Unpaired electrons are tried where one of those states has a level for them. A listed state needn't be the defect's stable one anywhere in the gap, and at a high charge may include carriers that the host traps beside it. The supercell has 48 atoms, and its images lie 10.2 Å apart. There, at one mean-value k-point, away from Γ, VASP relaxed 51 defect structures with PBEsol, and then, with r²SCAN, each defect's best at each charge that it held. A relaxation stops, often at its first step in the second functional, once it is predicted to gain under 4 meV more in the first or 8 meV in the second, and that gain is counted. One that runs out of steps may have up to 50 meV left. The size correction (after Kumagai and Oba) uses a static permittivity of 10.4.", "A limit is the Fermi level at which the first of these native defects costs nothing, and says nothing of whether a dopant dissolves or is shallow.", "The remaining notes are on the crystal's structure and ground state.", "The gap in r²SCAN is typically 20 to 30% too narrow, by our tests."], "caution": "Some of these results are doubtful; see the notes after them.", "structure": {"cell": {"a": 5.465, "c": 10.935}, "sites": [["Ga", "4a", 0, 0, 0], ["Al", "4b", 0, 0, 0.5], ["P", "8d", 0.2496, 0.25, 0.125]], "relaxed_in": "r²SCAN", "starting_structure": "a calculated one from the Alexandria database"}, "values": {"host_band_gap_eV": 2.28, "p_type_limit_above_valence_band_eV": -0.29, "n_type_limit_below_conduction_band_eV": -0.54, "growth_for_these_limits": "the best for each doping"}, "ground_state": {"method": "r²SCAN", "program": "our DFT code", "energy_above_hull_meV_per_atom": 4, "magnetic_order": "none"}, "notes_on_the_results": {"notes": ["Aligned by the mean electrostatic potential, HSE06's valence-band top lies 0.29 eV below r²SCAN's, and its conduction-band bottom 0.08 eV above r²SCAN's, whose gap is 1.92 eV with the supercell's settings. The chemical potentials are bounded by the crystal's competing phases, calculated in our DFT code with r²SCAN at 0 K. Any lower form of its own formula is ignored. These energies put the crystal 4 meV per atom above its competing phases of other formulas, which is within the functional's error, so it is taken as level with them, which narrows the chemical potentials' range or fixes them.", "p-type limit: −0.29 eV, counted from the valence-band top into the gap, and so inside the band. Only with the Fermi level there would interstitial Al (3+) and P on Al (2+) cost nothing. By HSE06's edges that is too near the edge to tell whether p-type doping is hindered. This is with chemical potentials, counted from the elements at 0 K, of −0.47 eV for Ga, −0.91 eV for Al and −0.59 eV for P, in equilibrium with solid AlP from the Materials Project and solid GaP from the Materials Project.", "In that growth, with the Fermi level at the valence-band top, the formation energies, in the order in which the donors would pin it, are 0.88 eV for interstitial Al (3+), 0.58 eV for P on Al (2+), 0.65 eV for P on Ga (2+), 1.47 eV for interstitial Ga (3+), 1.73 eV for the P vacancy (3+), 1.74 eV for interstitial Al (2+, spin 1/2), 1.80 eV for interstitial Ga (2+, spin 1/2), 2.01 eV for the P vacancy (2+, spin 1/2), 3.06 eV for interstitial P (3+), 3.22 eV for interstitial P (2+, spin 1/2), 1.69 eV for P on Al (+, spin 1/2), 1.69 eV for P on Ga (+, spin 1/2), 2.27 eV for the P vacancy (+), 2.36 eV for interstitial Ga (+) and 3.42 eV for interstitial P (+). Interstitial Al (3+) has 4 P at 2.35 Å.", "n-type limit: −0.54 eV, counted from the conduction-band bottom into the gap, and so inside the band. Only with the Fermi level there would the Ga vacancy (3−) and Ga on P (2−) cost nothing. This is with chemical potentials, counted from the elements at 0 K, of −0.12 eV for Ga, −0.56 eV for Al and −0.93 eV for P, in equilibrium with solid AlP from the Materials Project and solid GaP from the Materials Project.", "In that growth, with the Fermi level at the conduction-band bottom, the formation energies, in the order in which the acceptors would pin it, are 1.61 eV for the Ga vacancy (3−), 1.08 eV for Ga on P (2−), 1.64 eV for the Al vacancy (3−), 2.74 eV for the P vacancy (3−), 2.24 eV for the Ga vacancy (2−, spin 1/2), 2.25 eV for the Al vacancy (2−, spin 1/2), 2.36 eV for Al on P (2−), 2.64 eV for the P vacancy (2−, spin 1/2), 1.53 eV for Ga on P (−, spin 1/2), 5.85 eV for interstitial P (3−), 2.54 eV for the P vacancy (−), 2.70 eV for Al on P (−, spin 1/2) and 3.67 eV for interstitial P (−). Where a defect costs more at a greater charge, by these energies it never takes that charge with the Fermi level in the gap. Around the Ga vacancy (3−), its 4 nearest P (at first 2.37 Å away) move about 0.1 Å inwards.", "Interstitial P (2−), Ga on Al (2−) and Ga on Al (−) are left out, since each doesn't hold that charge here, and gives electrons to the conduction band or to distant atoms. Whether a defect holds a charge was tested only in PBEsol or r²SCAN, so a state that is left out might be held with the Fermi level between r²SCAN's band edge and HSE06's. The n-type limit lies beyond r²SCAN's own band edge, so such a state could pin the Fermi level sooner.", "Another form of this crystal is 1 meV per atom lower, so this one may be unstable to a distortion that this supercell can't hold."]}, "run_times": {"this_property": ["Our DFT code, r²SCAN single point (8 atoms, 75 k-points): 6 s on 4 vCPUs (AMD EPYC).", "Our DFT code, HSE06 single point with band energies (8 atoms, 75 k-points, bands at 3 k-points): 28 s on 16 vCPUs (AMD EPYC).", "Our DFT code, r²SCAN single point with band energies (8 atoms, 147 k-points, bands at 4 k-points): 9 s on 4 vCPUs (AMD EPYC).", "Our DFT code, r²SCAN DFPT Γ-point phonons, permittivity and Born charges with their ground state (8 atoms, 5×5×5 k-mesh, further k-points of its own for the field's response): 27 s on 16 vCPUs (AMD EPYC).", "pydefect, finite-size charge corrections, 79 runs: 2 to 3 s each on 4 vCPUs (AMD EPYC), summing to 2.8 min.", "Its runs, timed or not, include those on the perfect crystal, and any on an element, but not those behind its hull of competing phases."]}}